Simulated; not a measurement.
{"formula": "La5Ru2Pd", "space_group": "I4/mcm", "property": "optical response and colour of a metal", "method": {"name": "r²SCAN", "program": "dft", "known_error": "In our tests on 21 metals, its reflectance near 633 nm missed the measured one by 4 percentage points in the median, but by 19 to 28 in copper, TiN and AuAl₂, and in an earlier test by 38 in VN."}, "notes": ["The spectrum is that of independent particles, without local fields or spin–orbit coupling. The free electrons' damping isn't calculated, but taken as 0.1 eV. The transitions between bands are smeared by 0.1 eV, and their lifetimes, which would smooth peaks and dips, are left out.", "A reflectance is a flat surface's at normal incidence, and the colour is that of its mirror reflection in daylight. They and ε are means over polarisations. The film is free-standing and has that mean ε, and the sunlight is AM1.5G. The sphere is far smaller than the wavelength, and a value for a range is a mean over photon energy. The dip is the lowest clear local minimum from 390 to 750 nm, and its place is only rough.", "r²SCAN misplaces the f levels of La, so the transitions from or to them are unreliable.", "The lowest plasmon is taken as the first energy at which ε₁ rises through zero with an ε₂ under 2, or under 5 if that zero is sharp. The strongest peak of energy loss can lie far higher. Over 8 eV ε₁ often grazes zero, so the plasmon can be many eV wide, and another zero could have counted. Its energy hasn't been tested against measurement."], "structure": {"cell": {"a": 7.859, "c": 13.977}, "sites": [["La", "4c", 0, 0, 0], ["La", "16l", 0.1674, 0.6674, 0.1345], ["Ru", "8h", 0.3588, 0.8588, 0], ["Pd", "4a", 0, 0, 0.25]], "relaxed_in": "r²SCAN", "starting_structure": "a calculated one from the Alexandria database"}, "values": {"unscreened_plasma_energy_of_free_electrons_eV": 2.52, "least_unscreened_plasma_energy_over_polarisations_eV": 2.32, "polarisation_of_plasmon_and_onset": "along c", "lowest_plasmon_eV": 10.76, "interband_onset_eV": null, "reflectance_percent": {"450 nm": 55, "550 nm": 59, "633 nm": 61, "650 nm": 62}, "permittivity_at_633_nm": {"ε1": -4.9, "ε2": 25}, "dip_in_reflectance": {"wavelength_nm": 410, "reflectance_percent": 53}, "interband_ε2": {"0.5 eV": 101, "0.75 eV": 60, "1 eV": 49, "1.25 eV": 35, "1.5 eV": 30, "2 eV": 24, "3 eV": 15, "5 eV": 6.3}, "plasmonic_quality_−ε1/ε2_at_633_nm": 0.2, "colour_CIELAB": {"L*": 82, "a*": -1, "b*": 4, "C*": 4}, "sunlight_absorbed_by_an_opaque_piece_percent": 38, "daylight_through_a_10_nm_film_percent": 19, "width_of_hyperbolic_range_eV": 0.0, "absorption_of_a_small_sphere_in_water_um2_per_um3": {"400 to 700 nm": 14, "700 to 1350 nm": 4.3}, "mean_interband_ε2_from_800_to_2500_nm": 50}, "ground_state": {"method": "r²SCAN", "program": "dft", "energy_above_hull_meV_per_atom": 44, "magnetic_order": "none"}, "notes_on_the_results": {"notes": ["The free electrons' plasma energy is 2.52 eV (2.3 across c and 2.9 along c). The plasmon is given for light polarised along c, where the crystal conducts best. That polarisation's ε₁ first rises through zero at 1.34 eV, but with an ε₂ of 25 that is too damped to count as a plasmon. The lowest zero that is sharp, or has little loss, is the plasmon at 10.76 eV.", "For light polarised along c, the ε₂ of the transitions between bands is already over 1 at 0.3 eV, the lowest energy that is looked at, so no onset is given. A clear window, in which it stays under 1 just above the plasmon, is looked for only where the plasmon lies under 5 eV.", "At 633 nm, by axis, ε is −7.8 + 25i across c and 1.0 + 24i along c. Depending on the polarisation, it reflects 64% across c and 56% along c, a contrast of 8 points.", "The absorption of a small sphere of it in water has no strong, clear peak between 0.5 and 5 eV, but rises to 76 μm² per μm³ by 5 eV. The sphere's plasmon needs ε₁ near −3.5 and a small ε₂.", "From 1.34 eV to 1.83 eV, ε₁ is negative for one polarisation and positive for another, and that is the widest of several such stretches. But to count as hyperbolic it has to be larger in size than ε₂ in both, and no such range is 0.05 eV wide. Within that stretch it comes nearest at 1.54 eV, where ε is −3.7 + 32i across c and 3.0 + 26i along c."]}, "run_times": {"this_property": ["r²SCAN single point with independent-particle optics (16 atoms, 128 k-points, 376 bands, k·p interpolation between the k-points): 4.9 min on 4 vCPUs (AMD EPYC)."]}}